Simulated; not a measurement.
{"formula": "Sr2CuRhO6", "space_group": "I4/m", "property": "Bader charges", "method": {"name": "r²SCAN, with Bader's analysis of the density", "program": "our DFT code", "known_error": "In our tests on over 100 crystals, our DFT code's and VASP's mean charges of an element differed by 0.01 e in the median, and by about 0.3 e at most, in perchlorates, where our DFT code's match a calculation with all the electrons."}, "notes": ["A Bader charge is not an oxidation state: in a salt it's usually smaller, and in an alloy it also counts how the atoms share the space.", "Our own script averages the atoms' charges, and gives any maximum of the density on a bond between two like atoms of a non-metal or metalloid to those atoms.", "Electrons between the atoms, as in an electride, count as an atom's unless the density has a maximum there.", "The remaining notes are on the crystal's structure and ground state.", "Without a U, r²SCAN can turn an insulating oxide or halide with moments into a metal.", "r²SCAN can give a metal moments that are too large, or that the real one lacks, and can choose the wrong order."], "caution": "The crystal's structure or ground state is in some doubt; see the notes after the results.", "values": {"mean_charges_e": {"Sr": 1.64, "Cu": 1.36, "Rh": 1.86, "O": -1.08}, "mean_basin_volumes_Å3": {"Sr": 15.3, "Cu": 7.9, "Rh": 9.7, "O": 11.9}}, "structure": {"cell": {"a": 5.428, "c": 8.121}, "sites": [["Sr", "4d", 0, 0.5, 0.25], ["Cu", "2a", 0, 0, 0], ["Rh", "2b", 0, 0, 0.5], ["O", "4e", 0, 0, 0.2602], ["O", "8h", 0.2031, 0.3004, 0]], "relaxed_in": "r²SCAN", "starting_structure": "a calculated one from the Alexandria database"}, "ground_state": {"method": "r²SCAN", "program": "our DFT code", "energy_above_hull_meV_per_atom": 25, "magnetic_order": "ferromagnetic"}, "notes_on_the_results": {"notes": ["The remaining notes are on the crystal's structure and ground state.", "The Cu and Rh ions lie on a symmetry axis and, by a rough count from the net moment, may have their d level partly filled, and no run started from a Jahn–Teller distortion that alternates from ion to ion. So r²SCAN could have missed a gap that needs such a distortion, or an order of the orbitals or charges.", "The ground state leaves out spin–orbit coupling, which is strong on Rh, and can change or remove the moments, and with them the order and any gap."]}, "run_times": {"this_property": ["Our DFT code, r²SCAN single point with Bader charges (10 atoms, 864 k-points, spin-polarised): 28 s on 16 vCPUs (AMD EPYC)."]}}